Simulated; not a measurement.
{"formula": "SrSnBr4", "space_group": "C2/m", "property": "orbital make-up of the electronic states", "method": {"name": "r²SCAN+rVV10, with Löwdin's projections of the states", "program": "our DFT code", "known_error": "In our tests on 61 crystals, our DFT code and VASP agreed within 0.05 eV on a centre and 1 point on a share nine times in ten, but another choice of orbitals often changes a share by 10 to 60% of itself, and typically moves a centre by 0.1 eV, or by 0.3 for an early metal's d and 0.7 for a metal's p."}, "notes": ["Our DFT code projects the states on free atoms' orbitals, made orthogonal by Löwdin's method, and our own script averages over energy, so counts and shares are approximate.", "A shell's centre is the mean energy of the middle 80% of its filled states, over all its element's atoms, and its marks are the means around their 10% and 90% points. Its count includes its share of the bonds, so a formally empty shell has one too.", "Energies are from the valence-band top, and states are counted down to −17 eV. A shell may have gaps between its marks, so its centre is a mean and needn't be a level. Weight in a distant band can pull a mark far out, and the centre too.", "The shares of the highest filled and the lowest empty state are means over any states that are degenerate with them. Those within 0.3 eV can differ, since a flatter band nearby can outweigh that state.", "The rest of the states lies in shells that aren't named, such as most elements' outer s, or in no orbital, as between the atoms. Most metals' empty p shells aren't projected on, so their neighbours' counts and shares take in part of that weight.", "The empty d shell of Sr is projected on for the shares, and not for the counts.", "The d shell of Sr is wide enough to take in part of the neighbours' states, so its weight in the filled states can be too high.", "These states are calculated without spin–orbit coupling, which would split Br 4p and Sn 5p.", "The remaining notes are on the crystal's structure and ground state.", "The gap of a halide in r²SCAN+rVV10 is typically 25 to 35% too narrow, by our tests."], "values": {"filled_shells": {"Sn 5s": {"electrons_per_atom": 2.0, "centre_eV": -4.94, "lower_mark_eV": -6.9, "upper_mark_eV": -0.3}, "Sn 5p": {"electrons_per_atom": 1.4, "centre_eV": null, "lower_mark_eV": null, "upper_mark_eV": -2.4}, "Br 4p": {"electrons_per_atom": 5.5, "centre_eV": -2.24, "lower_mark_eV": -3.4, "upper_mark_eV": -1.2}}, "shares_within_0.3_eV_of_the_valence_band_top_percent": {"Br 4p": 68, "Sn 5s": 29, "Sr 4d": 3, "the rest": 1}, "shares_within_0.3_eV_of_the_conduction_band_bottom_percent": {"Sn 5p": 78, "Br 4p": 10, "Sr 4d": 2, "the rest": 11}, "shares_of_the_highest_filled_state_percent": {"Br 4p": 70, "Sn 5s": 28, "Sr 4d": 1, "the rest": 1}, "shares_of_the_lowest_empty_state_percent": {"Sn 5p": 82, "Br 4p": 7, "the rest": 11}}, "structure": {"cell": {"a": 14.564, "b": 4.429, "c": 7.697, "beta": 121.79}, "sites": [["Sr", "2a", 0, 0, 0], ["Sn", "2d", 0, 0.5, 0.5], ["Br", "4i", 0.1298, 0, 0.7919], ["Br", "4i", 0.3713, 0, 0.6989]], "relaxed_in": "r²SCAN+rVV10", "starting_structure": "a calculated one, made by putting other elements into a structure from the Materials Project or the Crystallography Open Database and relaxing it with the learned potential PET-OMat"}, "ground_state": {"method": "r²SCAN+rVV10", "program": "our DFT code", "energy_above_hull_meV_per_atom": 56, "magnetic_order": "none"}, "notes_on_the_results": {"notes": ["Part of Sn 5p lies far down, among the s bands, which pull its lower mark down to −13.9 eV, and can pull its centre too, which comes out at −4.13 eV, so neither is given as a value."]}, "run_times": {"this_property": ["Our DFT code, r²SCAN+rVV10 single point with density of states, 2 runs (6 atoms, 6×6×6 k-mesh, 13×13×13 k-mesh for the density of states): 22 to 45 s each on 16 vCPUs.", "Of these, the runs added for the analysis of the shells (methods run: r²SCAN+rVV10) used 12 vCPU-minutes.", "Of these, the runs added for the analysis of the band edges (methods run: r²SCAN+rVV10) used 5.9 vCPU-minutes.", "A calculation may also rest on runs that weren't added for it."]}}